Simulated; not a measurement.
{"formula": "HoCr2Si2", "space_group": "I4/mmm", "property": "a calculation that gave no result", "of": {"calculation": "a search for hops in a learned potential", "settings": {"ion": "Cr", "by": "vacancy"}}, "method": {"name": "a search for hops in a learned potential, for the crystal as relaxed in r²SCAN", "program": "UPET 0.3.1, and our DFT code"}, "notes": ["The remaining notes are on the crystal's structure and ground state.", "Ho is calculated as trivalent, with its 4f electrons held in the core, so their moment and levels are left out. Its PAW file is pslibrary's, regenerated with an added f projector that was set by agreement with VASP.", "r²SCAN can give a metal moments that are too large, or that the real one lacks, and can choose the wrong order.", "r²SCAN's large moments on Cr made several metals' volumes over 5% too large in our tests."], "structure": {"cell": {"a": 3.957, "c": 10.677}, "sites": [["Ho", "2a", 0, 0, 0], ["Cr", "4d", 0, 0.5, 0.25], ["Si", "4e", 0, 0, 0.389]], "relaxed_in": "r²SCAN", "starting_structure": "a measured one from the Crystallography Open Database"}, "ground_state": {"method": "r²SCAN", "program": "our DFT code", "energy_above_hull_meV_per_atom": 0, "magnetic_order_without_4f_moments": "antiferromagnetic"}, "notes_on_the_results": {"notes": ["No barrier is given for Cr by vacancies, since the lowest path that was found between Cr's own sites needs a hop of 2.80 Å, while Si's lie 2.47 Å from them, so that a cycle of jumps through those, which isn't tried, may be lower. So DFT had no sound path to calculate. The search ran in the learned potential PET-OMat, in a supercell of 45 atoms that repeats every 9.9 Å, with the crystal's lattice held. The vacancy and its saddles were then relaxed again in a cell of 270 atoms (16.8 Å), whose energies are given. In PET-OMat the perfect supercell is slightly unstable: relaxed from small random shifts, its atoms end up to 0.16 Å from their sites, and its energy falls by 4.1 meV per atom, or 0.18 eV in all. The hops are those of the distorted supercell, with one of each kind standing for the rest. Energies are counted from the vacancy's lowest form. The lowest hops are one of 2.80 Å along ⟨110⟩, with its saddle at 1.39 eV; one of 3.96 Å along a, at 2.57 eV; one of 6.03 Å along ⟨111⟩, at 4.61 eV. Of 4 candidate hops, 3 were followed to a saddle. The search dropped 1 of the 4 beforehand, for lying over about 5 eV halfway or for sliding to another resting place. As the potential relaxes them, without DFT, the hops that it followed to a saddle cross the crystal in the ab plane at 1.39 eV, which fails a check and may be far off. That figure doesn't count as a value. Every barrier, place, length and energy here, but the perfect crystal's, comes from structures that the learned potential relaxed and DFT didn't. Within one search, any second potential only recalculates the energies, with no atom moved, and its figures aren't given here."]}, "run_times": {"this_calculation": ["The learned potential PET-OMat, relaxations and nudged elastic bands for a vacancy's hops, then single points of the smaller cell in MACE-MPA-0 (44 atoms, at least 3 paths, minima and saddles relaxed again with 269 atoms): 20 min on 16 vCPUs (AMD EPYC)."]}}